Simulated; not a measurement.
{"formula": "TlTi2(PO4)3", "space_group": "R-3c", "property": "elastic stiffness", "method": {"name": "r²SCAN, from the stresses under strains of about 1% with the atoms relaxed, at 0 K", "program": "dft", "known_error": "In our tests of r²SCAN on semiconductors and insulators without moments, the bulk modulus was typically 6% from the measured one (167 crystals), and the shear modulus 4%, mostly too high (57)."}, "notes": ["The constants are the independent ones, in Voigt's notation, with x along a and y in the plane of a and b.", "The first three moduli are a polycrystal's, as Hill's means of Reuss's and Voigt's bounds, and they give the sound speeds and the Debye temperature. The hydrostatic bulk modulus is a single crystal's, in the limit of zero pressure. The minimum conductivity is Cahill's estimate of what vibrations alone would carry in the same solid fully disordered, at high temperature, and isn't the crystal's.", "An elastically stable crystal can still have unstable vibrations.", "The values leave out spin–orbit coupling.", "The remaining notes are on the crystal's structure and ground state.", "In a wide-gap oxide of Ti, V, Nb, Ta, Mo or W, the gap in r²SCAN is typically 0 to 15% below the measured edge of absorption, by our tests."], "structure": {"cell": {"a": 8.349, "c": 23.611}, "sites": [["Tl", "6b", 0, 0, 0], ["Ti", "12c", 0, 0, 0.1512], ["P", "18e", 0.2801, 0, 0.25], ["O", "36f", 0.0311, 0.2004, 0.8984], ["O", "36f", 0.0635, 0.2113, 0.1993]], "relaxed_in": "r²SCAN", "starting_structure": "a calculated one from the Materials Cloud three-dimensional crystals database, as copied in the data set Massive Atomic Diversity"}, "values": {"bulk_modulus_GPa": 129, "shear_modulus_GPa": 61.9, "young_modulus_GPa": 160, "poisson_ratio": 0.29, "elastically_stable": true, "elastic_constants_GPa": {"C11": 180, "C12": 74.2, "C13": 110, "C33": 244, "C44": 84.0, "C14": -11.5}, "density_g_per_cm3": 4.09, "hydrostatic_bulk_modulus_GPa": 125, "bulk_modulus_bounds_GPa": [125, 133], "shear_modulus_bounds_GPa": [59.0, 64.7], "universal_anisotropy_index": 0.55, "bulk_over_shear_modulus": 2.08, "young_moduli_along_x_y_z_GPa": [123, 123, 148], "linear_compressibilities_along_x_y_z_per_TPa": [3.55, 3.55, 0.89], "longitudinal_sound_speed_km_per_s": 7.19, "transverse_sound_speed_km_per_s": 3.89, "mean_sound_speed_km_per_s": 4.34, "debye_temperature_K": 547, "minimum_lattice_thermal_conductivity_W_per_m_K": 1.5}, "ground_state": {"method": "r²SCAN", "program": "dft", "energy_above_hull_meV_per_atom": 0, "magnetic_order": "none"}, "run_times": {"this_property": ["r²SCAN relaxation in a fixed cell for the elastic constants, 5 runs (36 atoms, 50 k-points): from 9 s (1 step) to 44 s (6 steps) on 16 vCPUs (AMD EPYC), summing to 2.7 min."]}}